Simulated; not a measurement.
{"material": "amorphous Si₀.₈Dy₀.₂O₁.₉ on 4H-SiC", "family": "amorphous insulators on GaN and silicon carbide", "design": {"channel": "4H-SiC", "host": "Si", "guest": "Dy", "share": 0.2, "nitrogen": 0}, "what": "one periodic stack of amorphous Si₀.₈Dy₀.₂O₁.₉ and 4H-SiC(0001), with two interfaces", "formula": "Dy8C120H24O88Si152", "method": "Quenched from the melt with the learned potential PET-MAD, and partly relaxed in r²SCAN (our DFT code) with the channel's inner planes held. The barriers use this stack's line-up, HSE06 edges for the channel, and dielectric-dependent PBE0 edges for the vibrating glass. The channel is two mirrored halves, whose backs are capped with hydrogen and face each other across a gap.", "check_against_measurements": {"summary": "Barriers for holes were compared with 18 photoemission values from three groups, mostly of simple oxides on GaN. A change of insulator within one group's values was 0.63 eV off, against 1.03 eV for predicting no change, but among the metal oxides alone it was hardly better than predicting no change. Barriers for electrons failed the same check (1.6 eV off, no better than no change), and oxynitrides, the interface's own dipole and the other properties are unchecked.", "properties": {"barrier for holes": {"bar": "missed, with an error in a change of 0.63 eV, where 0.5 was allowed and predicting no change gives 1.03", "least_change_taken_as_resolved": "0.65 eV"}}, "failed": {"barrier for electrons": "an error in a change of 1.63 eV, against a bar of 0.50 and 1.60 for predicting no change"}}, "known_limit": "Against 12 measured cases on GaN and SiC, ten of this method's conduction edges were within about 0.8 eV, as often high as low. MgO's was about 3 eV too low, and that of an oxide of Al and Ti 1.5 eV too high. So a change in the barrier for electrons between insulators was no better than predicting none. Where our DFT code holds a lanthanide's 4f shell in the core, it uses pslibrary's PAW files with an added f projector. That projector was set by agreement with VASP, so a repeat in VASP isn't wholly independent.", "caveats": ["The learned potential treated Dy as Y. DFT has Dy with its 4f shell in the core, so the edges leave out any 4f levels.", "By our own rule, a cell is partly crystallised if its cations' strongest Bragg peak is over half a perfect crystal's. Glassy ones have 0.15 to 0.4 of it, and some lie between.", "The hybrid's gaps of these glasses can miss those of real films by about 2 eV either way. Silica's is 9.9 eV against a measured 8.9 (Afanas'ev and Stesmans, 2000), and MgO's barriers on GaN are 2.3 eV for holes and 0.1 for electrons, against a measured 1.2 and 2.8 (Supardan and colleagues, 2019)."], "against_photoemission": "This very pair wasn't compared. In the check's SiO₂ on 4H-SiC, the insulator's conduction edge over the channel's valence edge is 0.13 eV above one group's measured value, and the barrier for holes is 0.88 eV above one group's measured value. This design may miss by another amount.", "quench_ps": 13.8, "partly_crystallised": false, "strongest_bragg_peak_of_the_cations": 0.237, "barriers_ev": {"electrons": 2.469, "holes": 2.662}, "r2scan_gap_at_one_k_point_ev": 2.087, "largest_force_left_ev_angstrom": 0.065, "structure_from_learned_potential": {"lattice_angstrom": [[9.228, 5.328, 0.0], [-9.228, 5.328, 0.0], [0.0, 0.0, 47.812]], "sites_fractional": [["Si", 0.9963, 0.4965, 0.5743], ["Si", 0.1655, 0.8345, 0.5711], ["Si", 0.0008, 0.9986, 0.5731], ["Si", 0.1597, 0.3306, 0.5765], ["Si", 0.3355, 0.6759, 0.5756], ["Si", 0.3338, 0.1701, 0.5751], ["Si", 0.5001, 0.5003, 0.5668], ["Si", 0.6679, 0.8318, 0.5749], ["Si", 0.5008, 0.0024, 0.5733], ["Si", 0.6717, 0.3331, 0.5728], ["Si", 0.839, 0.6698, 0.5721], ["Si", 0.8344, 0.163, 0.575], ["C", 0.1663, 0.665, 0.5609], ["C", 0.3343, 0.004, 0.5603], ["C", 0.1675, 0.1686, 0.5613], ["C", 0.3322, 0.5025, 0.5629], ["C", 0.5026, 0.8347, 0.5608], ["C", 0.5017, 0.3333, 0.5605], ["C", 0.6683, 0.6667, 0.5603], ["C", 0.8327, 0.9959, 0.5606], ["C", 0.6678, 0.1655, 0.5601], ["C", 0.8344, 0.5016, 0.5596], ["C", 0.0006, 0.8348, 0.5579], ["C", 0.9986, 0.3327, 0.5604], ["Si", 0.1664, 0.6658, 0.521], ["Si", 0.3333, 0.0012, 0.5207], ["Si", 0.1662, 0.1666, 0.5213], ["Si", 0.3319, 0.5005, 0.5209], ["Si", 0.5008, 0.834, 0.521], ["Si", 0.5001, 0.3326, 0.5201], ["Si", 0.6676, 0.6674, 0.5199], ["Si", 0.833, 0.9994, 0.521], ["Si", 0.6674, 0.1662, 0.5208], ["Si", 0.8343, 0.5002, 0.5204], ["Si", 0.0002, 0.8338, 0.5196], ["Si", 0.9994, 0.3328, 0.5212], ["C", 0.1667, 0.5, 0.5074], ["C", 0.3333, 0.8333, 0.5074], ["C", 0.1667, 1.0, 0.5074], ["C", 0.3333, 0.3333, 0.5074], ["C", 0.5, 0.6667, 0.5074], ["C", 0.5, 0.1667, 0.5074], ["C", 0.6667, 0.5, 0.5074], ["C", 0.8333, 0.8333, 0.5074], ["C", 0.6667, 1.0, 0.5074], ["C", 0.8333, 0.3333, 0.5074], ["C", 0.0, 0.6667, 0.5074], ["C", 0.0, 0.1667, 0.5074], ["Si", 0.1667, 0.5, 0.4678], ["Si", 0.3333, 0.8333, 0.4678], ["Si", 0.1667, 1.0, 0.4678], ["Si", 0.3333, 0.3333, 0.4678], ["Si", 0.5, 0.6667, 0.4678], ["Si", 0.5, 0.1667, 0.4678], ["Si", 0.6667, 0.5, 0.4678], ["Si", 0.8333, 0.8333, 0.4678], ["Si", 0.6667, 1.0, 0.4678], ["Si", 0.8333, 0.3333, 0.4678], ["Si", 0.0, 0.6667, 0.4678], ["Si", 0.0, 0.1667, 0.4678], ["C", 0.1667, 0.6667, 0.4546], ["C", 0.3333, 0.0, 0.4546], ["C", 0.1667, 0.1667, 0.4546], ["C", 0.3333, 0.5, 0.4546], ["C", 0.5, 0.8333, 0.4546], ["C", 0.5, 0.3333, 0.4546], ["C", 0.6667, 0.6667, 0.4546], ["C", 0.8333, 0.0, 0.4546], ["C", 0.6667, 0.1667, 0.4546], ["C", 0.8333, 0.5, 0.4546], ["C", 0.0, 0.8333, 0.4546], ["C", 0.0, 0.3333, 0.4546], ["Si", 0.1667, 0.6667, 0.4152], ["Si", 0.3333, 0.0, 0.4152], ["Si", 0.1667, 0.1667, 0.4152], ["Si", 0.3333, 0.5, 0.4152], ["Si", 0.5, 0.8333, 0.4152], ["Si", 0.5, 0.3333, 0.4152], ["Si", 0.6667, 0.6667, 0.4152], ["Si", 0.8333, 0.0, 0.4152], ["Si", 0.6667, 0.1667, 0.4152], ["Si", 0.8333, 0.5, 0.4152], ["Si", 0.0, 0.8333, 0.4152], ["Si", 0.0, 0.3333, 0.4152], ["C", 1.0, 0.5, 0.4021], ["C", 0.1667, 0.8333, 0.4021], ["C", 0.0, 0.0, 0.4021], ["C", 0.1667, 0.3333, 0.4021], ["C", 0.3333, 0.6667, 0.4021], ["C", 0.3333, 0.1667, 0.4021], ["C", 0.5, 0.5, 0.4021], ["C", 0.6667, 0.8333, 0.4021], ["C", 0.5, 1.0, 0.4021], ["C", 0.6667, 0.3333, 0.4021], ["C", 0.8333, 0.6667, 0.4021], ["C", 0.8333, 0.1667, 0.4021], ["Si", 1.0, 0.5, 0.3625], ["Si", 0.1667, 0.8333, 0.3625], ["Si", 0.0, 0.0, 0.3625], ["Si", 0.1667, 0.3333, 0.3625], ["Si", 0.3333, 0.6667, 0.3625], ["Si", 0.3333, 0.1667, 0.3625], ["Si", 0.5, 0.5, 0.3625], ["Si", 0.6667, 0.8333, 0.3625], ["Si", 0.5, 1.0, 0.3625], ["Si", 0.6667, 0.3333, 0.3625], ["Si", 0.8333, 0.6667, 0.3625], ["Si", 0.8333, 0.1667, 0.3625], ["C", 0.1667, 0.6667, 0.3493], ["C", 0.3333, 0.0, 0.3493], ["C", 0.1667, 0.1667, 0.3493], ["C", 0.3333, 0.5, 0.3493], ["C", 0.5, 0.8333, 0.3493], ["C", 0.5, 0.3333, 0.3493], ["C", 0.6667, 0.6667, 0.3493], ["C", 0.8333, 0.0, 0.3493], ["C", 0.6667, 0.1667, 0.3493], ["C", 0.8333, 0.5, 0.3493], ["C", 0.0, 0.8333, 0.3493], ["C", 0.0, 0.3333, 0.3493], ["H", 0.1667, 0.6667, 0.3269], ["H", 0.3333, 0.0, 0.3269], ["H", 0.1667, 0.1667, 0.3269], ["H", 0.3333, 0.5, 0.3269], ["H", 0.5, 0.8333, 0.3269], ["H", 0.5, 0.3333, 0.3269], ["H", 0.6667, 0.6667, 0.3269], ["H", 0.8333, 0.0, 0.3269], ["H", 0.6667, 0.1667, 0.3269], ["H", 0.8333, 0.5, 0.3269], ["H", 0.0, 0.8333, 0.3269], ["H", 0.0, 0.3333, 0.3269], ["Si", 0.998, 0.4962, 0.9999], ["Si", 0.1689, 0.8427, 0.0005], ["Si", 0.0032, 0.0112, 0.9996], ["Si", 0.1736, 0.3373, 0.0018], ["Si", 0.3244, 0.6699, 0.9975], ["Si", 0.3332, 0.1719, 0.0026], ["Si", 0.4955, 0.5086, 0.0009], ["Si", 0.6621, 0.8309, 0.9984], ["Si", 0.4982, 0.0073, 0.0005], ["Si", 0.6692, 0.3516, 0.9979], ["Si", 0.8373, 0.6746, 0.0026], ["Si", 0.8236, 0.1702, 0.0009], ["C", 0.16, 0.6695, 0.0122], ["C", 0.3331, 0.0042, 0.0148], ["C", 0.167, 0.1699, 0.015], ["C", 0.3309, 0.5082, 0.0139], ["C", 0.4974, 0.8366, 0.0114], ["C", 0.5002, 0.3418, 0.0125], ["C", 0.6664, 0.6703, 0.0139], ["C", 0.8292, 0.0022, 0.0111], ["C", 0.6619, 0.1766, 0.0131], ["C", 0.8364, 0.5045, 0.0135], ["C", 0.0033, 0.8442, 0.0131], ["C", 0.9995, 0.332, 0.0129], ["Si", 0.1654, 0.667, 0.0523], ["Si", 0.3332, 0.0001, 0.0535], ["Si", 0.1665, 0.1667, 0.0536], ["Si", 0.333, 0.502, 0.0529], ["Si", 0.4994, 0.8334, 0.0518], ["Si", 0.5009, 0.335, 0.0525], ["Si", 0.6661, 0.6673, 0.053], ["Si", 0.8322, 0.9999, 0.052], ["Si", 0.6654, 0.1689, 0.0526], ["Si", 0.8338, 0.5, 0.0528], ["Si", 0.0012, 0.8357, 0.0528], ["Si", 0.0, 0.3332, 0.0527], ["C", 0.1667, 0.5, 0.0657], ["C", 0.3333, 0.8333, 0.0657], ["C", 0.1667, 1.0, 0.0657], ["C", 0.3333, 0.3333, 0.0657], ["C", 0.5, 0.6667, 0.0657], ["C", 0.5, 0.1667, 0.0657], ["C", 0.6667, 0.5, 0.0657], ["C", 0.8333, 0.8333, 0.0657], ["C", 0.6667, 1.0, 0.0657], ["C", 0.8333, 0.3333, 0.0657], ["C", 0.0, 0.6667, 0.0657], ["C", 0.0, 0.1667, 0.0657], ["Si", 0.1667, 0.5, 0.1053], ["Si", 0.3333, 0.8333, 0.1053], ["Si", 0.1667, 1.0, 0.1053], ["Si", 0.3333, 0.3333, 0.1053], ["Si", 0.5, 0.6667, 0.1053], ["Si", 0.5, 0.1667, 0.1053], ["Si", 0.6667, 0.5, 0.1053], ["Si", 0.8333, 0.8333, 0.1053], ["Si", 0.6667, 1.0, 0.1053], ["Si", 0.8333, 0.3333, 0.1053], ["Si", 0.0, 0.6667, 0.1053], ["Si", 0.0, 0.1667, 0.1053], ["C", 0.1667, 0.6667, 0.1185], ["C", 0.3333, 0.0, 0.1185], ["C", 0.1667, 0.1667, 0.1185], ["C", 0.3333, 0.5, 0.1185], ["C", 0.5, 0.8333, 0.1185], ["C", 0.5, 0.3333, 0.1185], ["C", 0.6667, 0.6667, 0.1185], ["C", 0.8333, 0.0, 0.1185], ["C", 0.6667, 0.1667, 0.1185], ["C", 0.8333, 0.5, 0.1185], ["C", 0.0, 0.8333, 0.1185], ["C", 0.0, 0.3333, 0.1185], ["Si", 0.1667, 0.6667, 0.158], ["Si", 0.3333, 0.0, 0.158], ["Si", 0.1667, 0.1667, 0.158], ["Si", 0.3333, 0.5, 0.158], ["Si", 0.5, 0.8333, 0.158], ["Si", 0.5, 0.3333, 0.158], ["Si", 0.6667, 0.6667, 0.158], ["Si", 0.8333, 0.0, 0.158], ["Si", 0.6667, 0.1667, 0.158], ["Si", 0.8333, 0.5, 0.158], ["Si", 0.0, 0.8333, 0.158], ["Si", 0.0, 0.3333, 0.158], ["C", 1.0, 0.5, 0.171], ["C", 0.1667, 0.8333, 0.171], ["C", 0.0, 0.0, 0.171], ["C", 0.1667, 0.3333, 0.171], ["C", 0.3333, 0.6667, 0.171], ["C", 0.3333, 0.1667, 0.171], ["C", 0.5, 0.5, 0.171], ["C", 0.6667, 0.8333, 0.171], ["C", 0.5, 1.0, 0.171], ["C", 0.6667, 0.3333, 0.171], ["C", 0.8333, 0.6667, 0.171], ["C", 0.8333, 0.1667, 0.171], ["Si", 1.0, 0.5, 0.2106], ["Si", 0.1667, 0.8333, 0.2106], ["Si", 0.0, 0.0, 0.2106], ["Si", 0.1667, 0.3333, 0.2106], ["Si", 0.3333, 0.6667, 0.2106], ["Si", 0.3333, 0.1667, 0.2106], ["Si", 0.5, 0.5, 0.2106], ["Si", 0.6667, 0.8333, 0.2106], ["Si", 0.5, 1.0, 0.2106], ["Si", 0.6667, 0.3333, 0.2106], ["Si", 0.8333, 0.6667, 0.2106], ["Si", 0.8333, 0.1667, 0.2106], ["C", 0.1667, 0.6667, 0.2238], ["C", 0.3333, 0.0, 0.2238], ["C", 0.1667, 0.1667, 0.2238], ["C", 0.3333, 0.5, 0.2238], ["C", 0.5, 0.8333, 0.2238], ["C", 0.5, 0.3333, 0.2238], ["C", 0.6667, 0.6667, 0.2238], ["C", 0.8333, 0.0, 0.2238], ["C", 0.6667, 0.1667, 0.2238], ["C", 0.8333, 0.5, 0.2238], ["C", 0.0, 0.8333, 0.2238], ["C", 0.0, 0.3333, 0.2238], ["H", 0.1667, 0.6667, 0.2462], ["H", 0.3333, 0.0, 0.2462], ["H", 0.1667, 0.1667, 0.2462], ["H", 0.3333, 0.5, 0.2462], ["H", 0.5, 0.8333, 0.2462], ["H", 0.5, 0.3333, 0.2462], ["H", 0.6667, 0.6667, 0.2462], ["H", 0.8333, 0.0, 0.2462], ["H", 0.6667, 0.1667, 0.2462], ["H", 0.8333, 0.5, 0.2462], ["H", 0.0, 0.8333, 0.2462], ["H", 0.0, 0.3333, 0.2462], ["O", 0.5318, 0.4149, 0.7502], ["Si", 0.7695, 0.0125, 0.8752], ["O", 0.3045, 0.8716, 0.6498], ["Si", 0.313, 0.6412, 0.7413], ["Si", 0.1507, 0.9163, 0.8024], ["Dy", 0.1337, 0.674, 0.933], ["Dy", 0.3668, 0.8531, 0.8329], ["O", 0.1836, 0.1668, 0.6517], ["O", 0.4109, 0.4258, 0.6992], ["O", 0.8148, 0.2922, 0.651], ["Si", 0.623, 0.5807, 0.8268], ["O", 0.021, 0.1347, 0.7618], ["O", 0.472, 0.6718, 0.9205], ["O", 0.3586, 0.9971, 0.8656], ["O", 0.1718, 0.1843, 0.9169], ["Si", 0.8403, 0.3311, 0.7841], ["Dy", 0.9919, 0.2135, 0.6441], ["Si", 0.291, 0.9377, 0.8953], ["O", 0.7978, 0.2858, 0.8161], ["O", 0.4867, 0.5244, 0.9673], ["O", 0.217, 0.2307, 0.8637], ["O", 0.0522, 0.3153, 0.8798], ["O", 0.9936, 0.0877, 0.692], ["Si", 0.7618, 0.6627, 0.7214], ["O", 0.6202, 0.7185, 0.812], ["O", 0.0777, 0.3761, 0.6773], ["O", 0.853, 0.3316, 0.9155], ["O", 0.7941, 0.1845, 0.9675], ["O", 0.7955, 0.6469, 0.7549], ["O", 0.1868, 0.5801, 0.7187], ["Si", 0.6525, 0.8108, 0.6426], ["O", 0.0044, 0.9772, 0.6074], ["O", 0.2644, 0.6808, 0.7706], ["Dy", 0.9355, 0.8207, 0.8644], ["Si", 0.1425, 0.6136, 0.7944], ["O", 0.7586, 0.1473, 0.8642], ["O", 0.1958, 0.8738, 0.9654], ["O", 0.2702, 0.2339, 0.7392], ["O", 0.7042, 0.9326, 0.7016], ["O", 0.1035, 0.6414, 0.6737], ["O", 0.905, 0.5888, 0.9251], ["Si", 0.6806, 0.49, 0.7682], ["Si", 0.3422, 0.0286, 0.9538], ["O", 0.1474, 0.8341, 0.6048], ["Si", 0.007, 0.8323, 0.6191], ["O", 0.7533, 0.6369, 0.849], ["O", 0.1186, 0.5523, 0.8965], ["O", 0.6826, 0.3329, 0.6062], ["Si", 0.4749, 0.788, 0.8983], ["Si", 0.9694, 0.4084, 0.8894], ["Dy", 0.211, 0.1172, 0.6941], ["O", 0.5425, 0.8696, 0.648], ["O", 0.785, 0.5088, 0.6468], ["O", 0.8185, 0.1908, 0.7677], ["O", 0.1353, 0.9809, 0.7726], ["O", 0.4802, 0.0212, 0.9664], ["O", 0.9967, 0.2394, 0.9358], ["O", 0.4378, 0.2178, 0.6649], ["O", 0.5769, 0.9393, 0.8197], ["Si", 0.568, 0.6557, 0.9448], ["Si", 0.4363, 0.5289, 0.6696], ["O", 0.6153, 0.678, 0.7248], ["O", 0.9884, 0.4627, 0.9646], ["Si", 0.8536, 0.0614, 0.7706], ["O", 0.7577, 0.8986, 0.8514], ["O", 0.1503, 0.3291, 0.6095], ["O", 0.0595, 0.9225, 0.829], ["Si", 0.7762, 0.5592, 0.945], ["O", 0.8719, 0.8142, 0.7056], ["Si", 0.1778, 0.1527, 0.7693], ["Si", 0.7439, 0.2785, 0.8477], ["Si", 0.3982, 0.4099, 0.7338], ["Si", 0.4123, 0.8572, 0.6288], ["O", 0.343, 0.707, 0.6095], ["O", 0.1944, 0.9131, 0.6956], ["O", 0.485, 0.9934, 0.6072], ["O", 0.9721, 0.4864, 0.6084], ["O", 0.8775, 0.4196, 0.864], ["O", 0.5907, 0.2668, 0.8489], ["Si", 0.8238, 0.4086, 0.6279], ["Si", 0.901, 0.3075, 0.9459], ["O", 0.0318, 0.8263, 0.6518], ["O", 0.025, 0.0414, 0.9654], ["O", 0.8145, 0.9203, 0.655], ["O", 0.3564, 0.8344, 0.9092], ["O", 0.3221, 0.0074, 0.8108], ["O", 0.0062, 0.465, 0.7848], ["Si", 0.1078, 0.1921, 0.9473], ["O", 0.3465, 0.5112, 0.7487], ["O", 0.3446, 0.055, 0.9211], ["O", 0.4093, 0.4236, 0.6431], ["O", 0.7346, 0.5191, 0.7066], ["O", 0.6415, 0.9252, 0.898], ["O", 0.1118, 0.7451, 0.8023], ["O", 0.7288, 0.9214, 0.7546], ["O", 0.294, 0.664, 0.9648], ["Si", 0.1678, 0.541, 0.6849], ["O", 0.597, 0.6652, 0.662], ["O", 0.6696, 0.6046, 0.9288], ["O", 0.2631, 0.2389, 0.7966], ["O", 0.3295, 0.1596, 0.9683], ["O", 0.839, 0.1494, 0.6078], ["O", 0.8382, 0.0011, 0.8024], ["O", 0.6504, 0.8044, 0.9642], ["Dy", 0.3766, 0.2134, 0.8343], ["O", 0.8497, 0.6845, 0.9692], ["Si", 0.0959, 0.1912, 0.8872], ["Si", 0.3481, 0.2483, 0.6405], ["Dy", 0.2772, 0.4885, 0.8542], ["O", 0.1169, 0.839, 0.8961], ["O", 0.6625, 0.8013, 0.6086], ["Si", 0.6933, 0.8885, 0.819], ["O", 0.4579, 0.7922, 0.733], ["O", 0.2197, 0.5998, 0.8231], ["O", 0.6905, 0.4019, 0.9639], ["O", 0.9326, 0.0414, 0.8868], ["O", 0.8597, 0.6958, 0.6059], ["O", 0.417, 0.7168, 0.8679], ["O", 0.2008, 0.3256, 0.9686], ["Dy", 0.6753, 0.3546, 0.6768], ["Si", 0.8498, 0.9369, 0.6891], ["O", 0.3358, 0.6003, 0.674], ["Si", 0.1594, 0.8117, 0.6688], ["Si", 0.6238, 0.8338, 0.7285], ["O", 0.7419, 0.3795, 0.7672], ["O", 0.4618, 0.4718, 0.8401], ["O", 0.6435, 0.4938, 0.8009], ["O", 0.3556, 0.1956, 0.6088]]}, "structure_after_r2scan": {"lattice_angstrom": [[9.228, 5.328, 0.0], [-9.228, 5.328, 0.0], [0.0, 0.0, 47.812]], "sites_fractional": [["Si", 0.9952, 0.4941, 0.5741], ["Si", 0.1653, 0.8325, 0.5709], ["Si", 0.0001, 0.9957, 0.5731], ["Si", 0.1595, 0.3282, 0.5762], ["Si", 0.3348, 0.6728, 0.5751], ["Si", 0.3335, 0.1671, 0.5745], ["Si", 0.4997, 0.4981, 0.5672], ["Si", 0.6669, 0.8289, 0.5745], ["Si", 0.5002, 0.9993, 0.5731], ["Si", 0.6712, 0.3304, 0.5724], ["Si", 0.8386, 0.667, 0.572], ["Si", 0.8342, 0.1602, 0.5746], ["C", 0.1655, 0.663, 0.5609], ["C", 0.3343, 0.0014, 0.5601], ["C", 0.1668, 0.1659, 0.5612], ["C", 0.3317, 0.5003, 0.5627], ["C", 0.5023, 0.8324, 0.5605], ["C", 0.5012, 0.3315, 0.5604], ["C", 0.6679, 0.6643, 0.5602], ["C", 0.8323, 0.9933, 0.5604], ["C", 0.667, 0.1629, 0.56], ["C", 0.8337, 0.4994, 0.5594], ["C", 0.0001, 0.8325, 0.5578], ["C", 0.9985, 0.3311, 0.5604], ["Si", 0.1662, 0.6654, 0.521], ["Si", 0.3332, 0.0006, 0.5207], ["Si", 0.1659, 0.1659, 0.5214], ["Si", 0.3321, 0.5001, 0.5209], ["Si", 0.5008, 0.8337, 0.521], ["Si", 0.5002, 0.3325, 0.5201], ["Si", 0.6675, 0.6668, 0.52], ["Si", 0.8328, 0.9988, 0.5211], ["Si", 0.6673, 0.1656, 0.5209], ["Si", 0.8341, 0.4999, 0.5204], ["Si", 0.0001, 0.8334, 0.5197], ["Si", 0.9993, 0.3325, 0.5213], ["C", 0.1667, 0.5, 0.5074], ["C", 0.3333, 0.8333, 0.5074], ["C", 0.1667, 1.0, 0.5074], ["C", 0.3333, 0.3333, 0.5074], ["C", 0.5, 0.6667, 0.5074], ["C", 0.5, 0.1667, 0.5074], ["C", 0.6667, 0.5, 0.5074], ["C", 0.8333, 0.8333, 0.5074], ["C", 0.6667, 1.0, 0.5074], ["C", 0.8333, 0.3333, 0.5074], ["C", 0.0, 0.6667, 0.5074], ["C", 0.0, 0.1667, 0.5074], ["Si", 0.1667, 0.5, 0.4678], ["Si", 0.3333, 0.8333, 0.4678], ["Si", 0.1667, 1.0, 0.4678], ["Si", 0.3333, 0.3333, 0.4678], ["Si", 0.5, 0.6667, 0.4678], ["Si", 0.5, 0.1667, 0.4678], ["Si", 0.6667, 0.5, 0.4678], ["Si", 0.8333, 0.8333, 0.4678], ["Si", 0.6667, 1.0, 0.4678], ["Si", 0.8333, 0.3333, 0.4678], ["Si", 0.0, 0.6667, 0.4678], ["Si", 0.0, 0.1667, 0.4678], ["C", 0.1667, 0.6667, 0.4546], ["C", 0.3333, 0.0, 0.4546], ["C", 0.1667, 0.1667, 0.4546], ["C", 0.3333, 0.5, 0.4546], ["C", 0.5, 0.8333, 0.4546], ["C", 0.5, 0.3333, 0.4546], ["C", 0.6667, 0.6667, 0.4546], ["C", 0.8333, 0.0, 0.4546], ["C", 0.6667, 0.1667, 0.4546], ["C", 0.8333, 0.5, 0.4546], ["C", 0.0, 0.8333, 0.4546], ["C", 0.0, 0.3333, 0.4546], ["Si", 0.1667, 0.6667, 0.4152], ["Si", 0.3333, 0.0, 0.4152], ["Si", 0.1667, 0.1667, 0.4152], ["Si", 0.3333, 0.5, 0.4152], ["Si", 0.5, 0.8333, 0.4152], ["Si", 0.5, 0.3333, 0.4152], ["Si", 0.6667, 0.6667, 0.4152], ["Si", 0.8333, 0.0, 0.4152], ["Si", 0.6667, 0.1667, 0.4152], ["Si", 0.8333, 0.5, 0.4152], ["Si", 0.0, 0.8333, 0.4152], ["Si", 0.0, 0.3333, 0.4152], ["C", 1.0, 0.5, 0.4021], ["C", 0.1667, 0.8333, 0.4021], ["C", 0.0, 0.0, 0.4021], ["C", 0.1667, 0.3333, 0.4021], ["C", 0.3333, 0.6667, 0.4021], ["C", 0.3333, 0.1667, 0.4021], ["C", 0.5, 0.5, 0.4021], ["C", 0.6667, 0.8333, 0.4021], ["C", 0.5, 1.0, 0.4021], ["C", 0.6667, 0.3333, 0.4021], ["C", 0.8333, 0.6667, 0.4021], ["C", 0.8333, 0.1667, 0.4021], ["Si", 1.0, 0.5, 0.3625], ["Si", 0.1667, 0.8333, 0.3625], ["Si", 0.0, 0.0, 0.3625], ["Si", 0.1667, 0.3333, 0.3625], ["Si", 0.3333, 0.6667, 0.3625], ["Si", 0.3333, 0.1667, 0.3625], ["Si", 0.5, 0.5, 0.3625], ["Si", 0.6667, 0.8333, 0.3625], ["Si", 0.5, 1.0, 0.3625], ["Si", 0.6667, 0.3333, 0.3625], ["Si", 0.8333, 0.6667, 0.3625], ["Si", 0.8333, 0.1667, 0.3625], ["C", 0.1667, 0.6667, 0.3493], ["C", 0.3333, 0.0, 0.3493], ["C", 0.1667, 0.1667, 0.3493], ["C", 0.3333, 0.5, 0.3493], ["C", 0.5, 0.8333, 0.3493], ["C", 0.5, 0.3333, 0.3493], ["C", 0.6667, 0.6667, 0.3493], ["C", 0.8333, 0.0, 0.3493], ["C", 0.6667, 0.1667, 0.3493], ["C", 0.8333, 0.5, 0.3493], ["C", 0.0, 0.8333, 0.3493], ["C", 0.0, 0.3333, 0.3493], ["H", 0.1667, 0.6667, 0.3269], ["H", 0.3333, 0.0, 0.3269], ["H", 0.1667, 0.1667, 0.3269], ["H", 0.3333, 0.5, 0.3269], ["H", 0.5, 0.8333, 0.3269], ["H", 0.5, 0.3333, 0.3269], ["H", 0.6667, 0.6667, 0.3269], ["H", 0.8333, 0.0, 0.3269], ["H", 0.6667, 0.1667, 0.3269], ["H", 0.8333, 0.5, 0.3269], ["H", 0.0, 0.8333, 0.3269], ["H", 0.0, 0.3333, 0.3269], ["Si", 0.9985, 0.4937, 0.9996], ["Si", 0.1688, 0.84, 0.0002], ["Si", 0.0031, 0.0083, 0.9996], ["Si", 0.1738, 0.3349, 0.0015], ["Si", 0.3254, 0.6677, 0.9972], ["Si", 0.3335, 0.1695, 0.002], ["Si", 0.4959, 0.5051, 0.0008], ["Si", 0.6626, 0.8284, 0.9982], ["Si", 0.499, 0.0048, 0.0002], ["Si", 0.6698, 0.3485, 0.9977], ["Si", 0.838, 0.6719, 0.0021], ["Si", 0.8246, 0.1679, 0.0005], ["C", 0.1608, 0.6675, 0.0119], ["C", 0.3334, 0.0021, 0.0145], ["C", 0.1677, 0.1679, 0.0148], ["C", 0.3317, 0.5059, 0.0137], ["C", 0.4985, 0.8349, 0.0112], ["C", 0.5004, 0.3389, 0.0123], ["C", 0.6674, 0.668, 0.0136], ["C", 0.8295, 0.0001, 0.011], ["C", 0.6629, 0.1742, 0.0128], ["C", 0.8368, 0.5023, 0.0133], ["C", 0.0032, 0.8416, 0.0129], ["C", 0.0002, 0.3302, 0.0128], ["Si", 0.1652, 0.6665, 0.0521], ["Si", 0.3331, 0.9999, 0.0532], ["Si", 0.1666, 0.1664, 0.0534], ["Si", 0.333, 0.5015, 0.0527], ["Si", 0.4995, 0.833, 0.0517], ["Si", 0.5007, 0.3343, 0.0524], ["Si", 0.6663, 0.6669, 0.0528], ["Si", 0.8322, 0.9994, 0.0519], ["Si", 0.6655, 0.1685, 0.0524], ["Si", 0.8339, 0.4995, 0.0527], ["Si", 0.0012, 0.8354, 0.0527], ["Si", 0.0001, 0.3327, 0.0526], ["C", 0.1667, 0.5, 0.0657], ["C", 0.3333, 0.8333, 0.0657], ["C", 0.1667, 1.0, 0.0657], ["C", 0.3333, 0.3333, 0.0657], ["C", 0.5, 0.6667, 0.0657], ["C", 0.5, 0.1667, 0.0657], ["C", 0.6667, 0.5, 0.0657], ["C", 0.8333, 0.8333, 0.0657], ["C", 0.6667, 1.0, 0.0657], ["C", 0.8333, 0.3333, 0.0657], ["C", 0.0, 0.6667, 0.0657], ["C", 0.0, 0.1667, 0.0657], ["Si", 0.1667, 0.5, 0.1053], ["Si", 0.3333, 0.8333, 0.1053], ["Si", 0.1667, 1.0, 0.1053], ["Si", 0.3333, 0.3333, 0.1053], ["Si", 0.5, 0.6667, 0.1053], ["Si", 0.5, 0.1667, 0.1053], ["Si", 0.6667, 0.5, 0.1053], ["Si", 0.8333, 0.8333, 0.1053], ["Si", 0.6667, 1.0, 0.1053], ["Si", 0.8333, 0.3333, 0.1053], ["Si", 0.0, 0.6667, 0.1053], ["Si", 0.0, 0.1667, 0.1053], ["C", 0.1667, 0.6667, 0.1185], ["C", 0.3333, 0.0, 0.1185], ["C", 0.1667, 0.1667, 0.1185], ["C", 0.3333, 0.5, 0.1185], ["C", 0.5, 0.8333, 0.1185], ["C", 0.5, 0.3333, 0.1185], ["C", 0.6667, 0.6667, 0.1185], ["C", 0.8333, 0.0, 0.1185], ["C", 0.6667, 0.1667, 0.1185], ["C", 0.8333, 0.5, 0.1185], ["C", 0.0, 0.8333, 0.1185], ["C", 0.0, 0.3333, 0.1185], ["Si", 0.1667, 0.6667, 0.158], ["Si", 0.3333, 0.0, 0.158], ["Si", 0.1667, 0.1667, 0.158], ["Si", 0.3333, 0.5, 0.158], ["Si", 0.5, 0.8333, 0.158], ["Si", 0.5, 0.3333, 0.158], ["Si", 0.6667, 0.6667, 0.158], ["Si", 0.8333, 0.0, 0.158], ["Si", 0.6667, 0.1667, 0.158], ["Si", 0.8333, 0.5, 0.158], ["Si", 0.0, 0.8333, 0.158], ["Si", 0.0, 0.3333, 0.158], ["C", 1.0, 0.5, 0.171], ["C", 0.1667, 0.8333, 0.171], ["C", 0.0, 0.0, 0.171], ["C", 0.1667, 0.3333, 0.171], ["C", 0.3333, 0.6667, 0.171], ["C", 0.3333, 0.1667, 0.171], ["C", 0.5, 0.5, 0.171], ["C", 0.6667, 0.8333, 0.171], ["C", 0.5, 1.0, 0.171], ["C", 0.6667, 0.3333, 0.171], ["C", 0.8333, 0.6667, 0.171], ["C", 0.8333, 0.1667, 0.171], ["Si", 1.0, 0.5, 0.2106], ["Si", 0.1667, 0.8333, 0.2106], ["Si", 0.0, 0.0, 0.2106], ["Si", 0.1667, 0.3333, 0.2106], ["Si", 0.3333, 0.6667, 0.2106], ["Si", 0.3333, 0.1667, 0.2106], ["Si", 0.5, 0.5, 0.2106], ["Si", 0.6667, 0.8333, 0.2106], ["Si", 0.5, 1.0, 0.2106], ["Si", 0.6667, 0.3333, 0.2106], ["Si", 0.8333, 0.6667, 0.2106], ["Si", 0.8333, 0.1667, 0.2106], ["C", 0.1667, 0.6667, 0.2238], ["C", 0.3333, 0.0, 0.2238], ["C", 0.1667, 0.1667, 0.2238], ["C", 0.3333, 0.5, 0.2238], ["C", 0.5, 0.8333, 0.2238], ["C", 0.5, 0.3333, 0.2238], ["C", 0.6667, 0.6667, 0.2238], ["C", 0.8333, 0.0, 0.2238], ["C", 0.6667, 0.1667, 0.2238], ["C", 0.8333, 0.5, 0.2238], ["C", 0.0, 0.8333, 0.2238], ["C", 0.0, 0.3333, 0.2238], ["H", 0.1667, 0.6667, 0.2462], ["H", 0.3333, 0.0, 0.2462], ["H", 0.1667, 0.1667, 0.2462], ["H", 0.3333, 0.5, 0.2462], ["H", 0.5, 0.8333, 0.2462], ["H", 0.5, 0.3333, 0.2462], ["H", 0.6667, 0.6667, 0.2462], ["H", 0.8333, 0.0, 0.2462], ["H", 0.6667, 0.1667, 0.2462], ["H", 0.8333, 0.5, 0.2462], ["H", 0.0, 0.8333, 0.2462], ["H", 0.0, 0.3333, 0.2462], ["O", 0.5367, 0.3994, 0.7498], ["Si", 0.7746, 0.9968, 0.8748], ["O", 0.3044, 0.8649, 0.6491], ["Si", 0.3159, 0.6246, 0.7412], ["Si", 0.1577, 0.9005, 0.8024], ["Dy", 0.1345, 0.6665, 0.9328], ["Dy", 0.3685, 0.8344, 0.8328], ["O", 0.1834, 0.1548, 0.6511], ["O", 0.4131, 0.4103, 0.6989], ["O", 0.8176, 0.2838, 0.6501], ["Si", 0.6308, 0.563, 0.8263], ["O", 0.0262, 0.114, 0.7616], ["O", 0.4718, 0.6586, 0.9204], ["O", 0.3636, 0.9844, 0.8651], ["O", 0.1737, 0.1744, 0.9173], ["Si", 0.8448, 0.3137, 0.7835], ["Dy", 0.9933, 0.2047, 0.6432], ["Si", 0.2971, 0.9274, 0.8951], ["O", 0.7992, 0.2647, 0.8152], ["O", 0.4879, 0.5177, 0.967], ["O", 0.2212, 0.2156, 0.8638], ["O", 0.0616, 0.3067, 0.8797], ["O", 0.9947, 0.072, 0.6919], ["Si", 0.7655, 0.6448, 0.7206], ["O", 0.6293, 0.7011, 0.8113], ["O", 0.0787, 0.3657, 0.6767], ["O", 0.8557, 0.3228, 0.9146], ["O", 0.7973, 0.1808, 0.967], ["O", 0.8012, 0.6293, 0.7539], ["O", 0.1886, 0.5673, 0.7187], ["Si", 0.6516, 0.8007, 0.6423], ["O", 0.0026, 0.9718, 0.6074], ["O", 0.2685, 0.6623, 0.7707], ["Dy", 0.9401, 0.8049, 0.8645], ["Si", 0.1474, 0.5954, 0.7946], ["O", 0.7649, 0.1305, 0.8629], ["O", 0.1962, 0.8694, 0.9648], ["O", 0.2752, 0.2172, 0.7391], ["O", 0.7053, 0.9153, 0.7013], ["O", 0.1089, 0.632, 0.6731], ["O", 0.9048, 0.5804, 0.924], ["Si", 0.6865, 0.4731, 0.7676], ["Si", 0.3429, 0.0236, 0.9535], ["O", 0.148, 0.8335, 0.6045], ["Si", 0.0073, 0.8281, 0.6193], ["O", 0.7623, 0.6197, 0.8482], ["O", 0.1215, 0.5438, 0.8966], ["O", 0.6837, 0.329, 0.6058], ["Si", 0.4776, 0.7747, 0.8981], ["Si", 0.9757, 0.3982, 0.8891], ["Dy", 0.2128, 0.1064, 0.6938], ["O", 0.5433, 0.8619, 0.6478], ["O", 0.7751, 0.4928, 0.6477], ["O", 0.8278, 0.1762, 0.7667], ["O", 0.1433, 0.9632, 0.7724], ["O", 0.4818, 0.0182, 0.9661], ["O", 0.9994, 0.234, 0.9349], ["O", 0.4379, 0.2046, 0.664], ["O", 0.5778, 0.9166, 0.8192], ["Si", 0.5706, 0.6495, 0.9451], ["Si", 0.438, 0.5157, 0.6696], ["O", 0.6196, 0.661, 0.7242], ["O", 0.9908, 0.4589, 0.964], ["Si", 0.8591, 0.0443, 0.7704], ["O", 0.7633, 0.8812, 0.8512], ["O", 0.1501, 0.3244, 0.6093], ["O", 0.0655, 0.9056, 0.829], ["Si", 0.7793, 0.5535, 0.9446], ["O", 0.8724, 0.7953, 0.7041], ["Si", 0.1837, 0.1346, 0.7694], ["Si", 0.7505, 0.2629, 0.8471], ["Si", 0.4022, 0.393, 0.7336], ["Si", 0.4138, 0.8511, 0.6285], ["O", 0.3433, 0.7022, 0.6091], ["O", 0.198, 0.9034, 0.6954], ["O", 0.4863, 0.9874, 0.6069], ["O", 0.9698, 0.4831, 0.6083], ["O", 0.8869, 0.4042, 0.8625], ["O", 0.598, 0.2523, 0.8484], ["Si", 0.822, 0.402, 0.6278], ["Si", 0.9043, 0.3026, 0.9454], ["O", 0.0326, 0.816, 0.6518], ["O", 0.0242, 0.0358, 0.9653], ["O", 0.8149, 0.9074, 0.6545], ["O", 0.3617, 0.8243, 0.9086], ["O", 0.3288, 0.9915, 0.8107], ["O", 0.0101, 0.4489, 0.7846], ["Si", 0.1089, 0.1861, 0.9474], ["O", 0.348, 0.4933, 0.7478], ["O", 0.3482, 0.0451, 0.9206], ["O", 0.4075, 0.4118, 0.6428], ["O", 0.7355, 0.5002, 0.706], ["O", 0.6452, 0.9096, 0.8972], ["O", 0.1211, 0.7298, 0.8026], ["O", 0.7351, 0.9054, 0.7539], ["O", 0.297, 0.6617, 0.9644], ["Si", 0.1701, 0.5297, 0.685], ["O", 0.5958, 0.6532, 0.6609], ["O", 0.674, 0.6018, 0.9288], ["O", 0.269, 0.2203, 0.7966], ["O", 0.3302, 0.1555, 0.9675], ["O", 0.8408, 0.1447, 0.6072], ["O", 0.8411, 0.9841, 0.8022], ["O", 0.6514, 0.7995, 0.9638], ["Dy", 0.381, 0.1944, 0.835], ["O", 0.8567, 0.6793, 0.9686], ["Si", 0.1006, 0.1795, 0.8874], ["Si", 0.3481, 0.2372, 0.6401], ["Dy", 0.2866, 0.4727, 0.854], ["O", 0.1231, 0.8278, 0.8956], ["O", 0.6604, 0.7951, 0.6082], ["Si", 0.6973, 0.8696, 0.819], ["O", 0.4616, 0.7745, 0.7327], ["O", 0.2254, 0.5806, 0.823], ["O", 0.6922, 0.3969, 0.9635], ["O", 0.9382, 0.0296, 0.8862], ["O", 0.8612, 0.6907, 0.6059], ["O", 0.4208, 0.7017, 0.8677], ["O", 0.2002, 0.3222, 0.9681], ["Dy", 0.6733, 0.3304, 0.6771], ["Si", 0.8515, 0.921, 0.6886], ["O", 0.3379, 0.5872, 0.6743], ["Si", 0.1611, 0.8017, 0.6687], ["Si", 0.6278, 0.8162, 0.7284], ["O", 0.7474, 0.362, 0.7662], ["O", 0.4691, 0.4547, 0.8396], ["O", 0.6508, 0.4769, 0.8002], ["O", 0.356, 0.1891, 0.6082]]}, "definitions": "The barrier for holes is the channel's valence edge less the insulator's, and that for electrons is the insulator's conduction edge less the channel's. By our own rule, the glass's valence edge passes over one filled level for every 20 anions, which in oxides usually puts it 0.2 to 0.7 eV under the highest, and with nitrogen can put it further. Its conduction edge passes over up to as many empty levels that are spread over fewer than ten atoms.", "run_times": ["r²SCAN and HSE06 on the channel's crystal in our DFT code (8 atoms): 8 s on 16 vCPUs (Intel Xeon).", "melt, quench and vibrations of the glass with PET-MAD, 6 runs (116 atoms): 1,888 to 2,020 s each on 4 vCPUs (AMD EPYC).", "r²SCAN relaxation of the glass in our DFT code, 6 runs (116 atoms): 242 to 491 s each on 16 vCPUs (AMD EPYC, Intel Xeon).", "levels of the glass in our DFT code, once with HSE06 and twice with dielectric-dependent PBE0, 6 runs (116 atoms): 271 to 498 s each on 16 vCPUs (AMD EPYC, Intel Xeon).", "melt and quench of the insulator on the channel with PET-MAD, 10 runs (296 atoms): 737 to 2,373 s each on 16 vCPUs (AMD EPYC, Intel Xeon).", "r²SCAN relaxation of the stack in our DFT code, 10 runs (392 atoms): 191 to 726 s each on 16 vCPUs (AMD EPYC, Intel Xeon)."]}